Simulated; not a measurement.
{"formula": "Y5Mn2Te2", "space_group": "Cmcm", "property": "electric field gradients and quadrupole couplings", "method": {"name": "r²SCAN+rVV10", "program": "dft", "known_error": "These runs use the DFT code's usual PAW data, as the ground state did."}, "notes": ["The gradients are for atoms at rest. Vzz is the tensor's principal value of largest size. A coupling is the size of eQVzz/h, for the isotope's tabulated quadrupole moment Q (Stone, IAEA, INDC(NDS)-0833, 2021). A site's number counts its element's sites in the structure's order.", "Spin–orbit coupling is left out, which can move the gradients at and beside Te. In our tests it moved some heavy elements' by next to nothing, and Bi's in Bi₂Se₃ by over half.", "The remaining notes are on the crystal's structure and ground state.", "r²SCAN+rVV10 can give a metal moments that are too large, or that the real one lacks, and can choose the wrong order."], "caution": "Some of these results are doubtful; see the notes after them.", "values": {"sites": {"Y1": {"Vzz_1e21_V_per_m2": 8.83, "asymmetry": 0.96}, "Y2": {"Vzz_1e21_V_per_m2": 2.68, "asymmetry": 0.58}, "Y3": {"Vzz_1e21_V_per_m2": 3.52, "asymmetry": 0.6}, "Mn1": {"Vzz_1e21_V_per_m2": 3.09, "asymmetry": 0.22, "Vzz_axis": "along a", "isotope": "55Mn", "quadrupole_coupling_size_MHz": 24.7, "highest_NQR_line_MHz": 7.33}, "Mn2": {"Vzz_1e21_V_per_m2": 2.4, "asymmetry": 0.72, "Vzz_axis": "along a", "isotope": "55Mn", "quadrupole_coupling_size_MHz": 19.2, "highest_NQR_line_MHz": 5.32}, "Te": {"Vzz_1e21_V_per_m2": 7.36, "asymmetry": 0.66}}}, "structure": {"cell": {"a": 3.92, "b": 15.529, "c": 15.565}, "sites": [["Y", "4c", 0, 0.1066, 0.25], ["Y", "8f", 0, 0.247, 0.6178], ["Y", "8f", 0, 0.4661, 0.1115], ["Mn", "4c", 0, 0.3166, 0.25], ["Mn", "4c", 0, 0.9105, 0.25], ["Te", "8f", 0, 0.1154, 0.0376]], "relaxed_in": "r²SCAN+rVV10", "starting_structure": "a guess, made by putting other elements into another crystal's structure, and relaxing or resizing it with learned potentials"}, "ground_state": {"method": "r²SCAN+rVV10", "program": "dft", "energy_above_hull_meV_per_atom": 15, "magnetic_order": "antiferromagnetic"}, "notes_on_the_results": {"notes": ["At Y1, Y2, Y3 and Te, a coarser mesh of k-points may change the gradient by up to a quarter, or by 0.04 × 10²¹ V/m² where it is small.", "The gradients are those of the magnetic state, whose order, uneven filling of the orbitals or slight distortion can give a site a gradient or an asymmetry that the structure's symmetry forbids. Where it makes a site's atoms differ, the largest is given. Vzz runs from +2.52 to +2.68 at Y2, from +3.21 to +3.52 at Y3 and from +7.08 to +7.36 at Te. An NQR line leaves out the hyperfine field of that order, which would split it.", "Where the asymmetry is near 1, Vzz's sign and axis say little.", "The remaining notes are on the crystal's structure and ground state.", "In its magnetic order, a distortion shifts atoms by up to 0.01 Å, which is averaged out in the structure that is given."]}, "run_times": {"this_property": ["r²SCAN+rVV10 single point with electric field gradients (36 atoms, 150 k-points, spin-polarised): 8.5 min on 16 vCPUs (Intel Xeon).", "r²SCAN+rVV10 single point with electric field gradients on a coarser k-mesh as a check (36 atoms, 90 k-points, spin-polarised): 4.2 min on 16 vCPUs (Intel Xeon).", "Together these used 3.4 vCPU-hours."]}}